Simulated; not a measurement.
{"molecule": "MoCl5(thf)", "what": "How pentachloro(tetrahydrofuran)molybdenum ionises, takes up an electron and breaks into ions, in the gas", "formula": "C4H8Cl5MoO", "ligands": {"thf": "tetrahydrofuran"}, "about": "Each species is calculated as one molecule in vacuum, in its lowest form found. Molecules are chosen to fill series, and some have never been made.", "series": ["The ions of MCl5(thf), in the gas", "The ions of MoCl5L (L neutral), in the gas", "Ions by the loss of Cl from MCl5(thf), in the gas", "Ions by the loss of Cl from MoCl5L (L neutral), in the gas", "Ions by the loss of thf from MCl5(thf), in the gas", "Ions by the loss of L from MoCl5L (L neutral), in the gas"], "method": {"program": "PySCF 2.15.1, with density fitting. Our own code converges most of its orbitals, by direct minimisation, moves the atoms, and does some of its sums in a faster order.", "structures": "Relaxed in ωB97X-D3(BJ) and def2-TZVP (def2-SVP on C and H past 12 atoms), with core potentials beyond Kr, and with diffuse s and p functions for an anion. Differences of its forces gave the harmonic vibrations. Hirshfeld's charges and spins rest on spherical, spin-restricted Hartree–Fock atoms in their ground configurations, with fractional fillings.", "search": "A neutral's shapes, conformers and spins were searched with the learned potential OrbMol-v2, and then with DFT. Each ion was relaxed in its likely spins, first in def2-SVP, from the neutral's structure, from forms that the potential proposed and, with up to 8 atoms, from stretched and bent ones. It's the lowest form that any start reached, even if its bonds changed. Other isomers weren't searched for, and may lie lower.", "energies": "Differences of single points on those structures, with all electrons and scalar relativity (X2C), in x2c-TZVPPall with diffuse s, p and d functions (on H, x2c-TZVPall with a diffuse s). Each electronic state is the lowest found in ωB97X-D3(BJ), and the other methods start from it. Open shells are unrestricted, and so is a singlet where that was found to lower it. The main method is ωB97M-V, whose VV10 term is added after convergence, and B2GP-PLYP is a double hybrid. Each species has the spin that is lowest in ωB97M-V, unless all three other functionals put another lower. PBE0, and r²SCAN more so, tend to spread a hole or an extra electron too widely, which makes such ions too stable. An anion counts only if it holds its electron, in ωB97M-V and at its own structure, since the energy of one that doesn't depends on the basis.", "shared_terms": "Every method's value includes the same spin–orbit shift, from two-component X2C with Boettger's screening, in a split-valence basis, with 30% exact and 70% non-collinear Slater exchange, whose spin part is scaled where a transition metal's spin would otherwise change. In tests that scaling itself lowered a state by up to 0.14 eV (2% of an ionisation energy), and which states had it isn't recorded. The shift can also miss much of a degenerate level's lowering, which matters most in small radicals of heavy metals. Adiabatic values and thresholds are for 0 K, with the same unscaled zero-point energies. Vertical ones have none. An affinity is positive where the anion lies below the neutral.", "neutrals_whose_search_was_refined_in_PBE0-D3(BJ)_in_dft": ["MoCl5(thf)", "MoCl4(thf)", "MoCl5", "THF"]}, "checks_against_measurements": ["On 24 measured vertical ionisation energies of transition metals' compounds (d⁰ and d¹⁰ halides and oxides, metallocenes and two carbonyls), ωB97M-V is off by a mean of 0.22 eV (2.3%), which passes the limit of 5% that was set beforehand, as do its trends. It had no case like this one, so this counts as unchecked.", "On 23 measured adiabatic ionisation energies of transition metals' compounds (small oxides, carbonyls, Cp compounds and three monofluorides), ωB97M-V is off by a mean of 0.22 eV (2.9%), which passes the limit of 5% that was set beforehand, as do its trends. It had no case like this one, so this counts as unchecked.", "On 36 measured adiabatic electron affinities of transition metals' compounds (mostly oxides and carbonyls, with only two halides), ωB97M-V is off by a mean of 0.20 eV (9.8%), which passes the limit of 12% that was set beforehand, as do its trends. It had no case like this one, so this counts as unchecked.", "On 14 measured vertical detachment energies (two thirds of them of metal halides' closed-shell anions), ωB97M-V is off by a mean of 0.13 eV (2.7%), but that is too few to judge. It gave no value for 1 more. Its mean signed error is -2.0%, and its largest is 0.22 eV. Its differences between related molecules are 17% off, and 5 of the 5 that are clearly not zero have the right sign. The other methods' mean errors are PBE0-D3(BJ) 11.1% on 14, r²SCAN-D4 15.0% on 14, B2GP-PLYP-D3(BJ) 5.4% on 14, CCSD(T) 1.2% on 14.", "On 16 measured thresholds of dissociative ionisation (of halomethanes, three hydrides and three carbonyls), ωB97M-V is off by a mean of 0.25 eV (2.1%), which passes the limit of 3% that was set beforehand, as do its trends. It had no case like this one, so this counts as unchecked.", "Vertical affinities and the other thresholds have no check of their own."], "check_of_the_search": "120 of these molecules, of up to 25 atoms, were drawn at random and calculated again from other starts, with twice the search. Of 63 main-group ones, 59 kept their ionisation energies and adiabatic affinity within 0.05 eV (about 0.5% of an ionisation energy), and in 1 a value changed by over 0.2 eV or only one search found the ion. Of 57 with a transition metal, 54 kept their ionisation energies and adiabatic affinity within 0.05 eV (about 0.5% of an ionisation energy), and in none a value changed by over 0.2 eV or only one search found the ion.", "check_in_a_second_code": "Psi4 1.11 repeated ωB97M-V's single points for 56 small molecules drawn at random, from its own first guess and with no search for the electronic state. Of 99 adiabatic ionisation energies and affinities, 88 agree within 0.02 eV (about 0.2% of an ionisation energy, or 1% of an affinity), and 9 differ by over 0.1 eV. In 8 of those Psi4's total energies are the higher, as they would be if it stopped in a higher state. The median difference is 0.3 meV. ", "doubts": ["Some of these results are doubtful; see the notes after them."], "ionisation": {"vertical_ionisation_energy": {"eV": {"ωB97M-V": 8.94, "PBE0-D3(BJ)": 8.55, "r²SCAN-D4": 8.13, "B2GP-PLYP-D3(BJ)": 8.11}, "agreement": "They agree on its sign, and span 0.83 eV (9% of ωB97M-V's).", "of_which_eV": {"spin–orbit": 0.02}}, "adiabatic_ionisation_energy": {"eV": {"ωB97M-V": 8.79, "PBE0-D3(BJ)": 8.42, "r²SCAN-D4": 8.1, "B2GP-PLYP-D3(BJ)": 8.09}, "agreement": "They agree on its sign, and span 0.70 eV (8% of ωB97M-V's).", "of_which_eV": {"zero-point": 0.02, "spin–orbit": 0.02}}, "the_ion's_relaxation_from_the_neutral's_structure_in_ωB97M-V_eV": -0.18, "the_orbital_that_is_emptied_in_ωB97M-V": {"percent_on": {"Mo 4d": 59, "Cl 3p": 37}, "rms_radius_Å": 1.7, "without_that_electron_it_is_a": "singlet"}}, "attachment": {"vertical_electron_affinity": {"eV": {"ωB97M-V": 3.73, "PBE0-D3(BJ)": 3.42, "r²SCAN-D4": 3.13, "B2GP-PLYP-D3(BJ)": 3.29}, "agreement": "They agree on its sign, and span 0.60 eV (16% of ωB97M-V's).", "of_which_eV": {"spin–orbit": -0.01}}, "adiabatic_electron_affinity": {"eV": {"ωB97M-V": 4.07, "PBE0-D3(BJ)": 3.73, "r²SCAN-D4": 3.49, "B2GP-PLYP-D3(BJ)": 3.61}, "agreement": "They agree on its sign, and span 0.58 eV (14% of ωB97M-V's).", "of_which_eV": {"zero-point": 0.03, "spin–orbit": -0.01}}, "anion's_vertical_detachment_energy": {"eV": {"ωB97M-V": 4.24, "PBE0-D3(BJ)": 3.88, "r²SCAN-D4": 3.54, "B2GP-PLYP-D3(BJ)": 3.72}, "agreement": "They agree on its sign, and span 0.70 eV (17% of ωB97M-V's).", "of_which_eV": {"spin–orbit": -0.01}}, "the_ion's_relaxation_from_the_neutral's_structure_in_ωB97M-V_eV": -0.32, "the_extra_electron's_orbital_in_the_relaxed_anion_in_ωB97M-V": {"percent_on": {"Mo 4d": 65, "Cl 3p": 32}, "rms_radius_Å": 1.7, "without_that_electron_it_is_a": "doublet"}}, "breaking": {"a_threshold_is": "The least energy that an electron has to bring, for two parts at rest in their lowest forms. An ion can appear later than that, since no barrier or rate of breaking is calculated, and attachment happens only at the molecule's resonances, which aren't calculated either. A negative threshold means that the step gives out energy. To break a bond into neutrals or an ion pair, an electron usually has to excite the molecule first, which can take several eV more than the energy given. Only the breaks that are listed were calculated, and another, such as one within a ligand or the loss of H2 or HX, may need less.", "breaks": [{"parts": [{"species": "MoCl4(thf)", "name": "tetrachloro(tetrahydrofuran)molybdenum", "spins": {"MoCl4(thf)": "triplet", "MoCl4(thf)⁺": "doublet", "MoCl4(thf)⁻": "quartet"}, "in_ωB97M-V_eV": {"adiabatic ionisation energy": 8.21, "adiabatic electron affinity": 2.74}}, {"species": "Cl", "name": "chlorine atom", "spins": {"Cl": "doublet", "Cl⁺": "triplet", "Cl⁻": "singlet"}, "in_ωB97M-V_eV": {"adiabatic ionisation energy": 12.99, "adiabatic electron affinity": 3.59}}], "thresholds": [{"bond dissociation energy at 0 K": "MoCl5(thf) → MoCl4(thf) + Cl", "eV": {"ωB97M-V": 1.6, "PBE0-D3(BJ)": 1.83, "r²SCAN-D4": 2.1, "B2GP-PLYP-D3(BJ)": 1.99}, "agreement": "They agree on its sign, and span 0.50 eV (31% of ωB97M-V's).", "of_which_eV": {"zero-point": -0.04, "spin–orbit": -0.02}}, {"dissociative ionisation": "e⁻ + MoCl5(thf) → MoCl4(thf)⁺ + Cl + 2 e⁻", "eV": {"ωB97M-V": 9.81, "PBE0-D3(BJ)": 9.78, "r²SCAN-D4": 9.82, "B2GP-PLYP-D3(BJ)": 9.78}, "agreement": "They agree on its sign, and span 0.04 eV (0% of ωB97M-V's).", "of_which_eV": {"zero-point": -0.03, "spin–orbit": -0.02}, "dissociation_energy_of_MoCl5(thf)⁺_into_these_in_ωB97M-V_eV": 1.02}, {"dissociative ionisation": "e⁻ + MoCl5(thf) → MoCl4(thf) + Cl⁺ + 2 e⁻", "eV": {"ωB97M-V": 14.59, "PBE0-D3(BJ)": 14.8, "r²SCAN-D4": 15.13, "B2GP-PLYP-D3(BJ)": 14.87}, "agreement": "They agree on its sign, and span 0.54 eV (4% of ωB97M-V's).", "of_which_eV": {"zero-point": -0.04, "spin–orbit": 0.01}, "dissociation_energy_of_MoCl5(thf)⁺_into_these_in_ωB97M-V_eV": 5.8}, {"dissociative attachment": "e⁻ + MoCl5(thf) → MoCl4(thf)⁻ + Cl", "eV": {"ωB97M-V": -1.14, "PBE0-D3(BJ)": -0.67, "r²SCAN-D4": -0.25, "B2GP-PLYP-D3(BJ)": -0.48}, "agreement": "They agree on its sign, and span 0.89 eV (78% of ωB97M-V's).", "of_which_eV": {"zero-point": -0.07, "spin–orbit": -0.02}, "dissociation_energy_of_MoCl5(thf)⁻_into_these_in_ωB97M-V_eV": 2.94}, {"dissociative attachment": "e⁻ + MoCl5(thf) → MoCl4(thf) + Cl⁻", "eV": {"ωB97M-V": -1.98, "PBE0-D3(BJ)": -1.69, "r²SCAN-D4": -1.47, "B2GP-PLYP-D3(BJ)": -1.52}, "agreement": "They agree on its sign, and span 0.51 eV (26% of ωB97M-V's).", "of_which_eV": {"zero-point": -0.04, "spin–orbit": 0.02}, "dissociation_energy_of_MoCl5(thf)⁻_into_these_in_ωB97M-V_eV": 2.09}, {"ion pair": "e⁻ + MoCl5(thf) → MoCl4(thf)⁺ + Cl⁻ + e⁻", "eV": {"ωB97M-V": 6.22, "PBE0-D3(BJ)": 6.26, "r²SCAN-D4": 6.25, "B2GP-PLYP-D3(BJ)": 6.27}, "agreement": "They agree on its sign, and span 0.05 eV (1% of ωB97M-V's).", "of_which_eV": {"zero-point": -0.03, "spin–orbit": 0.02}}]}, {"parts": [{"species": "MoCl5", "name": "molybdenum pentachloride", "spins": {"MoCl5": "doublet", "MoCl5⁺": "singlet", "MoCl5⁻": "triplet"}, "in_ωB97M-V_eV": {"adiabatic ionisation energy": 9.47, "adiabatic electron affinity": 4.39}}, {"species": "THF", "name": "tetrahydrofuran", "spins": {"THF": "singlet", "THF⁺": "doublet"}, "in_ωB97M-V_eV": {"adiabatic ionisation energy": 9.22}, "notes": ["No form of THF⁻ was found that holds its electron and lies less than 1 eV above THF, in ωB97X-D3(BJ) and without zero-point energy."]}], "thresholds": [{"bond dissociation energy at 0 K": "MoCl5(thf) → MoCl5 + THF", "eV": {"ωB97M-V": 0.89, "PBE0-D3(BJ)": 0.84, "r²SCAN-D4": 0.87, "B2GP-PLYP-D3(BJ)": 0.98}, "agreement": "They agree on its sign, and span 0.14 eV (16% of ωB97M-V's).", "of_which_eV": {"zero-point": -0.07, "spin–orbit": 0.0}}, {"dissociative ionisation": "e⁻ + MoCl5(thf) → MoCl5⁺ + THF + 2 e⁻", "eV": {"ωB97M-V": 10.35, "PBE0-D3(BJ)": 10.01, "r²SCAN-D4": 9.76, "B2GP-PLYP-D3(BJ)": 9.85}, "agreement": "They agree on its sign, and span 0.59 eV (6% of ωB97M-V's).", "of_which_eV": {"zero-point": -0.06, "spin–orbit": 0.02}, "dissociation_energy_of_MoCl5(thf)⁺_into_these_in_ωB97M-V_eV": 1.56}, {"dissociative ionisation": "e⁻ + MoCl5(thf) → MoCl5 + THF⁺ + 2 e⁻", "eV": {"ωB97M-V": 10.11, "PBE0-D3(BJ)": 9.89, "r²SCAN-D4": 9.79, "B2GP-PLYP-D3(BJ)": 10.3}, "agreement": "They agree on its sign, and span 0.51 eV (5% of ωB97M-V's).", "of_which_eV": {"zero-point": -0.16, "spin–orbit": 0.0}, "dissociation_energy_of_MoCl5(thf)⁺_into_these_in_ωB97M-V_eV": 1.32}, {"dissociative attachment": "e⁻ + MoCl5(thf) → MoCl5⁻ + THF", "eV": {"ωB97M-V": -3.5, "PBE0-D3(BJ)": -3.26, "r²SCAN-D4": -3.01, "B2GP-PLYP-D3(BJ)": -3.01}, "agreement": "They agree on its sign, and span 0.49 eV (14% of ωB97M-V's).", "of_which_eV": {"zero-point": -0.09, "spin–orbit": 0.02}, "dissociation_energy_of_MoCl5(thf)⁻_into_these_in_ωB97M-V_eV": 0.57}, {"ion pair": "e⁻ + MoCl5(thf) → MoCl5⁻ + THF⁺ + e⁻", "eV": {"ωB97M-V": 5.72, "PBE0-D3(BJ)": 5.79, "r²SCAN-D4": 5.9, "B2GP-PLYP-D3(BJ)": 6.32}, "agreement": "They agree on its sign, and span 0.60 eV (10% of ωB97M-V's).", "of_which_eV": {"zero-point": -0.18, "spin–orbit": 0.02}}]}], "notes": ["In ωB97M-V the lowest dissociative ionisation here is e⁻ + MoCl5(thf) → MoCl4(thf)⁺ + Cl + 2 e⁻, at 9.81 eV. Another is lower in r²SCAN-D4.", "In ωB97M-V the lowest dissociative attachment here is e⁻ + MoCl5(thf) → MoCl5⁻ + THF, at -3.50 eV. It's the lowest in the other methods too."]}, "structures": [{"species": "MoCl5(thf)", "spin": "doublet", "⟨S²⟩_in_ωB97M-V": 0.76, "in_ωB97X-D3(BJ)": {"parts": [{"part": "Mo", "count": 1, "Hirshfeld_charge_e": 0.66, "Hirshfeld_spin": 0.78}, {"part": "Cl", "count": 1, "distances_Å": {"Mo–Cl": 2.224}, "Hirshfeld_charge_e": -0.13, "Hirshfeld_spin": 0.07}, {"part": "Cl", "count": 2, "distances_Å": {"Mo–Cl": 2.304}, "Hirshfeld_charge_e": -0.21, "Hirshfeld_spin": 0.07}, {"part": "Cl", "count": 2, "distances_Å": {"Mo–Cl": 2.27}, "Hirshfeld_charge_e": -0.16, "Hirshfeld_spin": -0.01}, {"part": "thf", "count": 1, "distances_Å": {"Mo–O": 2.189}, "Hirshfeld_charge_e": 0.22, "Hirshfeld_spin": 0.02}], "angles_degrees": {"Cl–Mo–Cl": [89, 90, 92, 98, 164, 177], "Cl–Mo–O": [82, 88, 180]}, "zero_point_energy_eV": 3.468, "atoms_Å": "Mo 0.000 0.000 0.000; Cl 1.038 -1.956 0.211; Cl -1.128 -0.315 1.985; Cl 1.070 0.424 -1.996; Cl -1.831 -0.722 -1.132; Cl 1.529 1.295 1.067; C -1.851 4.065 0.297; C -2.254 3.697 -1.133; C -1.264 2.595 -1.476; O -1.019 1.926 -0.207; C -1.539 2.707 0.906; H -2.641 4.590 0.852; H -0.951 4.699 0.293; H -3.284 3.307 -1.157; H -2.188 4.539 -1.836; H -0.300 2.982 -1.838; H -1.639 1.842 -2.181; H -0.771 2.720 1.690; H -2.434 2.191 1.284"}}, {"species": "MoCl5(thf)⁺", "spin": "singlet", "spins_relaxed": ["singlet", "triplet"], "electronic_energies_of_other_low_spins_over_this_one_eV": {"triplet": {"ωB97M-V": 0.49, "PBE0-D3(BJ)": 0.68, "r²SCAN-D4": 0.96, "B2GP-PLYP-D3(BJ)": 1.12}}, "starts_relaxed": {"by the learned potential": 38, "by DFT": 5}, "in_ωB97X-D3(BJ)": {"parts": [{"part": "Mo", "count": 1, "Hirshfeld_charge_e": 0.78}, {"part": "Cl", "count": 1, "distances_Å": {"Mo–Cl": 2.168}, "Hirshfeld_charge_e": 0.05}, {"part": "Cl", "count": 4, "distances_Å": {"Mo–Cl": 2.239}, "Hirshfeld_charge_e": -0.04}, {"part": "thf", "count": 1, "distances_Å": {"Mo–O": 2.179}, "Hirshfeld_charge_e": 0.32}], "angles_degrees": {"Cl–Mo–Cl": [89, 96, 167], "Cl–Mo–O": [84, 180]}, "zero_point_energy_eV": 3.488, "atoms_Å": "Mo 0.000 0.000 0.000; Cl -1.168 0.870 -1.606; Cl 1.980 0.807 -0.665; Cl 0.462 -1.924 -1.041; Cl -1.709 -1.012 1.034; Cl -0.195 1.724 1.410; C 2.996 -1.792 2.804; C 1.781 -1.730 3.731; C 0.902 -0.697 3.052; O 1.175 -0.873 1.615; C 2.359 -1.731 1.430; H 3.593 -2.705 2.929; H 3.656 -0.925 2.963; H 1.271 -2.705 3.774; H 2.032 -1.429 4.758; H 1.185 0.335 3.305; H -0.176 -0.835 3.203; H 1.992 -2.710 1.088; H 2.980 -1.273 0.650"}}, {"species": "MoCl5(thf)⁻", "spin": "triplet", "⟨S²⟩_in_ωB97M-V": 2.01, "spins_relaxed": ["singlet", "triplet"], "electronic_energies_of_other_low_spins_over_this_one_eV": {"singlet": {"ωB97M-V": 0.35, "PBE0-D3(BJ)": 0.36, "r²SCAN-D4": 0.38, "B2GP-PLYP-D3(BJ)": 0.37, "note": "This is a mixture of spins (⟨S²⟩ is 1.00 in ωB97M-V), so the pure singlet's gap may differ much. It's probably about twice as large."}}, "starts_relaxed": {"by the learned potential": 38, "by DFT": 6}, "in_ωB97X-D3(BJ)": {"parts": [{"part": "Mo", "count": 1, "Hirshfeld_charge_e": 0.53, "Hirshfeld_spin": 1.63}, {"part": "Cl", "count": 1, "distances_Å": {"Mo–Cl": 2.267}, "Hirshfeld_charge_e": -0.25, "Hirshfeld_spin": 0.06}, {"part": "Cl", "count": 2, "distances_Å": {"Mo–Cl": 2.393}, "Hirshfeld_charge_e": -0.37, "Hirshfeld_spin": 0.1}, {"part": "Cl", "count": 2, "distances_Å": {"Mo–Cl": 2.347}, "Hirshfeld_charge_e": -0.31, "Hirshfeld_spin": 0.04}, {"part": "thf", "count": 1, "distances_Å": {"Mo–O": 2.194}, "Hirshfeld_charge_e": 0.07, "Hirshfeld_spin": 0.03}], "angles_degrees": {"Cl–Mo–Cl": [89, 90, 93, 98, 163, 175], "Cl–Mo–O": [82, 87, 180]}, "zero_point_energy_eV": 3.441, "atoms_Å": "Mo 0.000 0.000 0.000; Cl 1.454 -1.534 0.821; Cl -1.422 -0.160 1.918; Cl 1.283 0.307 -1.996; Cl -1.430 -1.464 -1.149; Cl 0.985 1.928 0.905; C -2.806 3.358 -0.947; C -2.871 2.577 -2.262; C -1.595 1.747 -2.205; O -1.405 1.485 -0.798; C -2.259 2.315 0.020; H -3.780 3.752 -0.619; H -2.104 4.204 -1.037; H -3.755 1.919 -2.274; H -2.905 3.219 -3.155; H -0.712 2.293 -2.568; H -1.648 0.777 -2.716; H -1.644 2.715 0.836; H -3.043 1.673 0.446"}}], "notes_on_the_results": {"doubts": ["ωB97M-V lies 0.46 eV outside the other functionals' range for e⁻ + MoCl5(thf) → MoCl4(thf)⁻ + Cl (and over 0.3 eV for the vertical electron affinity, the adiabatic electron affinity, the anion's vertical detachment energy, the adiabatic ionisation energy, the vertical ionisation energy and 1 more threshold), so the main value is unsure. In smaller compounds of transition metals where it did so, CCSD(T) usually lay towards the others."]}, "run_times": ["ωB97X-D3(BJ) relaxations of a neutral species, with its vibrations, and its single points in four functionals and with spin–orbit coupling, and its ions at that structure, its Hartree–Fock orbitals and its dipole in small fields, in PySCF, 2 runs (18 to 19 atoms): 2,023 to 3,838 s each on 16 vCPUs (AMD EPYC).", "search over the ions' shapes, conformers and spins, with the learned potential OrbMol-v2, 4 runs (6 to 19 atoms): 33 to 126 s each on 4 vCPUs (AMD EPYC).", "ωB97X-D3(BJ) relaxations of a cation, with its vibrations, and its single points in four functionals and with spin–orbit coupling, in PySCF, 2 runs (18 to 19 atoms): 1,399 to 3,085 s each on 16 vCPUs (AMD EPYC, Intel Xeon).", "ωB97X-D3(BJ) relaxations of an anion, with its vibrations, and its single points in four functionals and with spin–orbit coupling, in PySCF, 2 runs (18 to 19 atoms): 3,753 to 7,041 s each on 16 vCPUs (AMD EPYC, Intel Xeon).", "ωB97X-D3(BJ) relaxations of a neutral species, with its vibrations, and its single points in four functionals and with spin–orbit coupling, and its ions at that structure, its Hartree–Fock orbitals and its dipole in small fields, in PySCF, 2 runs (1 to 13 atoms): 20 to 278 s each on 4 vCPUs (AMD EPYC).", "ωB97X-D3(BJ) relaxations of a cation, with its vibrations, and its single points in four functionals and with spin–orbit coupling, in PySCF, 2 runs (1 to 13 atoms): 14 to 252 s each on 4 vCPUs (AMD EPYC).", "ωB97X-D3(BJ) relaxations of an anion, with its vibrations, and its single points in four functionals and with spin–orbit coupling, in PySCF (1 atoms): 13 s on 4 vCPUs (AMD EPYC).", "ωB97X-D3(BJ) relaxations of a neutral species, with its vibrations, and its single points in four functionals and with spin–orbit coupling, and its ions at that structure, its Hartree–Fock orbitals and its dipole in small fields, in PySCF (6 atoms): 1,375 s on 8 vCPUs (Intel Xeon).", "ωB97X-D3(BJ) relaxations of a cation, with its vibrations, and its single points in four functionals and with spin–orbit coupling, in PySCF (6 atoms): 2,160 s on 8 vCPUs (AMD EPYC).", "ωB97X-D3(BJ) relaxations of an anion, with its vibrations, and its single points in four functionals and with spin–orbit coupling, in PySCF (6 atoms): 1,969 s on 8 vCPUs (AMD EPYC).", "ωB97X-D3(BJ) relaxations of an anion, in PySCF (13 atoms): 40 s on 4 vCPUs (Intel Xeon)."]}